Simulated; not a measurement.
{"material": "amorphous Si₅₆C₂₆H₁₃N₅ at 2.048 g/cm³", "family": "covalent amorphous films", "design": {"base": "Si", "second": "H", "second_percent": 13, "third": "N", "third_percent": 5, "fourth": "C", "fourth_percent": 26, "packing": 84}, "nominal_atomic_percent": {"C": 26.0, "H": 13.0, "N": 5.0, "Si": 56.0}, "method": "One cell of this glass, which learned potentials quenched from the melt and DFT then relaxed. One cell's values scatter about the glass's. Springs hindered gas molecules from forming while it was hot, and where there is Si they also hinder any O from bonding to C or H. The density is an input. So fast a quench leaves far more dangling bonds than a real film has, and the composition may really crystallise or unmix. VASP then calculated the cells in r²SCAN+rVV10 at one k-point, without spin. A cell counts as relaxed if no force is over 0.15 eV/Å. A learned potential proposes how the ions follow a strain or a field, and directions in which it slides are pinned. That can leave one cell's modulus a fifth too high. The moduli are Voigt's averages, an upper bound. Neighbours are counted within 0.4 Å of the sum of their covalent radii but not across four-membered rings, and their means are over the atoms other than hydrogen. The mean bond length averages each kind of bond's median, and leaves out bonds to hydrogen. The formation energy is from the elements' crystals and molecules, whose runs had their own cutoff and k-meshes, with no correction. The electrons' responses are plain r²SCAN's. The spectrum is of independent electrons on a finer mesh, with the empty bands raised by HSE06's shift. The index is at 633 nm, from ε∞ in a finite field, with that spectrum's dispersion. A defect's absorption can pull a cell's index below √ε∞.", "check_against_measurements": {"summary": "Against measurements on deposited films, at their measured densities, this method's mean error, and its root-mean-square error in a change, were: Young's modulus 15% high and 31% (9 cases, and 4 with no value); index 31% high and 76% (10 cases, and 7 with no value); dielectric constant κ 4% low and 23% (13 cases, and 1 with no value). Over amorphous materials of all sorts, they were 1% high and 2% for 50 bond lengths, and 1% high and 13% for 53 coordination numbers. The index did no better than predicting no change. No formation energy or thermal conductivity was compared.", "properties": {"Young's modulus": {"bar": "missed, with an error in a change of 31%, against a bar of 22% and 143% for predicting no change", "least_change_taken_as_resolved": "37%"}, "dielectric constant κ": {"bar": "missed, with an error in a change of 23%, against a bar of 15% and 40% for predicting no change", "least_change_taken_as_resolved": "27%"}, "mean bond length": {"bar": "missed, with an error in a change of 2.7% among films, against a bar of 2% and 22% for predicting no change", "least_change_taken_as_resolved": "4%"}, "mean coordination number": {"bar": "missed, with an error in a change of 13% (15% among films), against a bar of 10% and 69% for predicting no change", "least_change_taken_as_resolved": "17%"}}, "failed": {"refractive index": "an error in a change of 76%, against a bar of 3.5% and 18% for predicting no change"}}, "atoms_in_the_cell": {"C": 29, "H": 15, "N": 5, "Si": 63}, "density_g_per_cm3": 2.048, "youngs_modulus_gpa": 107.241, "mean_coordination": 3.814, "mean_bond_length_angstrom": 2.034, "formation_energy_ev_per_atom": 0.146, "pressure_gpa": -4.991, "static_dielectric_constant": 11.804, "refractive_index": 2.977, "bulk_modulus_gpa": 50.695, "shear_modulus_gpa": 46.731, "electronic_dielectric_constant": 8.283, "hse06_gap_between_levels_at_gamma_ev": 0.914, "failures": [], "structure_from_the_learned_potential": {"cubic_cell_side_angstrom": 12.133, "positions_angstrom": {"C": [[7.12, 10.314, 1.808], [10.423, 8.41, 10.574], [1.026, 0.013, 8.574], [1.002, 9.825, 6.626], [7.806, 3.337, 3.626], [0.031, 3.692, 0.428], [1.447, 10.273, 1.906], [8.29, 1.258, 5.786], [0.258, 10.83, 11.193], [10.576, 2.254, 8.018], [9.134, 7.968, 2.749], [4.59, 0.503, 1.876], [8.612, 0.583, 2.7], [6.026, 7.476, 2.761], [9.046, 3.731, 0.732], [4.419, 9.752, 3.007], [10.346, 6.17, 0.631], [1.664, 1.329, 1.663], [10.507, 4.951, 3.121], [10.337, 10.456, 1.445], [2.554, 11.847, 4.235], [6.018, 11.744, 4.512], [10.863, 11.785, 6.212], [8.409, 10.369, 4.766], [9.738, 4.306, 5.8], [3.029, 7.349, 1.986], [10.802, 0.983, 0.554], [2.821, 11.832, 11.44], [11.32, 9.335, 4.257]], "H": [[8.831, 8.276, 7.515], [9.646, 11.193, 11.025], [5.304, 8.858, 0.412], [8.016, 3.212, 7.66], [10.508, 11.807, 8.918], [3.662, 2.159, 12.062], [3.668, 8.232, 9.252], [4.455, 7.686, 5.095], [6.573, 9.969, 6.847], [4.728, 6.788, 11.864], [5.462, 4.239, 4.94], [0.005, 6.229, 10.763], [2.452, 9.161, 11.784], [0.405, 6.924, 5.181], [8.51, 11.19, 7.408]], "N": [[0.147, 7.41, 2.568], [10.59, 2.076, 4.266], [0.825, 1.759, 10.96], [11.757, 11.961, 3.195], [2.022, 8.85, 4.255]], "Si": [[10.29, 0.11, 2.105], [8.793, 9.362, 1.379], [1.247, 0.176, 10.409], [1.776, 1.121, 5.302], [2.276, 2.909, 2.65], [0.499, 8.02, 4.2], [0.509, 3.457, 10.604], [4.827, 0.526, 7.804], [2.468, 0.459, 7.423], [0.286, 1.861, 0.5], [11.46, 9.929, 6.054], [7.516, 3.367, 1.756], [9.503, 8.828, 4.413], [3.472, 9.706, 9.066], [5.356, 4.333, 1.279], [1.497, 3.459, 4.826], [6.606, 10.098, 5.367], [10.796, 11.321, 11.955], [11.164, 3.771, 4.509], [10.649, 6.785, 2.342], [1.441, 11.975, 2.735], [6.033, 3.01, 4.316], [4.6, 2.404, 2.51], [4.434, 11.387, 10.556], [7.493, 6.304, 10.692], [1.384, 6.762, 1.454], [9.416, 2.114, 11.942], [8.726, 8.483, 11.188], [3.99, 10.607, 7.008], [7.655, 1.17, 1.056], [4.377, 11.579, 3.486], [8.838, 1.836, 4.071], [9.129, 2.721, 6.807], [7.561, 11.318, 3.352], [10.559, 6.635, 10.986], [11.75, 10.142, 2.636], [11.596, 0.71, 4.804], [1.633, 4.512, 1.026], [2.76, 9.027, 2.704], [8.515, 5.594, 0.569], [5.727, 9.115, 1.809], [2.258, 10.167, 5.393], [11.899, 3.706, 8.156], [5.991, 11.749, 0.762], [3.199, 0.937, 0.64], [6.353, 1.109, 5.675], [4.568, 6.463, 2.131], [9.006, 11.663, 6.089], [9.309, 5.235, 9.442], [12.059, 9.176, 10.206], [5.305, 8.529, 4.219], [10.671, 4.441, 1.262], [10.268, 5.52, 7.213], [1.771, 10.422, 0.069], [5.061, 5.439, 11.296], [10.077, 3.0, 9.755], [2.511, 5.069, 10.961], [8.814, 4.858, 4.102], [1.223, 7.189, 11.2], [7.754, 6.665, 2.751], [11.32, 0.442, 7.939], [9.963, 7.934, 6.595], [1.203, 10.199, 8.365]]}}, "structure_relaxed_by_dft": {"cubic_cell_side_angstrom": 12.133, "positions_angstrom": {"C": [[7.122, 10.336, 1.819], [10.38, 8.383, 10.576], [1.006, 12.121, 8.543], [0.987, 9.757, 6.633], [7.823, 3.34, 3.637], [0.046, 3.697, 0.407], [1.447, 10.268, 1.894], [8.315, 1.249, 5.775], [0.25, 10.837, 11.179], [10.556, 2.237, 8.025], [9.125, 7.976, 2.713], [4.611, 0.499, 1.861], [8.62, 0.595, 2.695], [6.02, 7.47, 2.782], [9.053, 3.718, 0.753], [4.424, 9.759, 3.022], [10.358, 6.168, 0.596], [1.683, 1.332, 1.649], [10.522, 4.966, 3.108], [10.351, 10.464, 1.446], [2.548, 11.856, 4.228], [6.015, 11.752, 4.521], [10.871, 11.774, 6.198], [8.407, 10.37, 4.762], [9.76, 4.307, 5.786], [3.014, 7.349, 2.006], [10.809, 0.994, 0.564], [2.824, 11.824, 11.409], [11.316, 9.324, 4.249]], "H": [[8.736, 8.223, 7.47], [9.631, 11.236, 11.049], [5.318, 8.864, 0.427], [7.972, 3.232, 7.584], [10.487, 11.771, 8.905], [3.676, 2.166, 12.046], [3.664, 8.187, 9.202], [4.422, 7.689, 5.127], [6.647, 9.966, 6.863], [4.802, 6.857, 12.025], [5.485, 4.244, 4.939], [0.004, 6.202, 10.657], [2.406, 9.13, 11.761], [0.399, 6.909, 5.205], [8.511, 11.185, 7.408]], "N": [[0.143, 7.412, 2.578], [10.625, 2.081, 4.269], [0.819, 1.748, 10.941], [11.77, 11.957, 3.197], [2.01, 8.88, 4.256]], "Si": [[10.305, 0.109, 2.113], [8.797, 9.398, 1.386], [1.24, 0.168, 10.373], [1.767, 1.199, 5.274], [2.282, 2.909, 2.668], [0.505, 8.014, 4.224], [0.502, 3.437, 10.573], [4.789, 0.472, 7.868], [2.463, 0.419, 7.383], [0.301, 1.859, 0.495], [11.455, 9.925, 6.04], [7.52, 3.366, 1.783], [9.5, 8.837, 4.381], [3.439, 9.655, 9.009], [5.375, 4.324, 1.307], [1.582, 3.584, 4.832], [6.595, 10.099, 5.386], [10.805, 11.334, 11.962], [11.225, 3.78, 4.489], [10.651, 6.79, 2.325], [1.459, 11.973, 2.719], [6.054, 3.002, 4.339], [4.624, 2.4, 2.515], [4.404, 11.363, 10.457], [7.471, 6.248, 10.74], [1.374, 6.751, 1.487], [9.437, 2.113, 11.938], [8.706, 8.466, 11.218], [3.997, 10.584, 6.955], [7.673, 1.178, 1.06], [4.371, 11.587, 3.494], [8.867, 1.838, 4.071], [9.125, 2.729, 6.784], [7.56, 11.334, 3.373], [10.598, 6.588, 10.94], [11.763, 10.141, 2.637], [11.623, 0.705, 4.806], [1.636, 4.511, 1.042], [2.755, 9.041, 2.707], [8.516, 5.577, 0.611], [5.737, 9.114, 1.836], [2.235, 10.199, 5.401], [11.885, 3.717, 8.194], [6.024, 11.752, 0.756], [3.208, 0.93, 0.613], [6.376, 1.099, 5.711], [4.549, 6.46, 2.168], [9.016, 11.659, 6.087], [9.279, 5.224, 9.44], [12.012, 9.197, 10.22], [5.276, 8.527, 4.249], [10.688, 4.44, 1.254], [10.278, 5.515, 7.208], [1.755, 10.425, 0.061], [5.041, 5.515, 11.376], [10.038, 2.973, 9.731], [2.506, 5.142, 11.002], [8.836, 4.862, 4.103], [1.187, 7.269, 11.251], [7.757, 6.661, 2.773], [11.309, 0.415, 7.931], [9.909, 7.958, 6.575], [1.16, 10.162, 8.371]]}}, "run_times": ["melt and quenches on learned NEPs in LAMMPS, and an anneal on PET-MAD-S 1.6, 6 runs (109 to 112 atoms): 2,780 to 6,064 s each on 4 vCPUs (AMD EPYC, Intel Xeon).", "r²SCAN+rVV10 relaxation in VASP, 5 runs (111 to 112 atoms): 785 to 1,729 s each on 16 vCPUs (AMD EPYC, Intel Xeon).", "r²SCAN response to a field in VASP, 2 runs (111 to 112 atoms): 937 to 3,113 s each on 16 vCPUs (AMD EPYC, Intel Xeon).", "r²SCAN response to a field in VASP (again, by damped steps, as the Born charges had missed their sum rule) (111 atoms): 5,376 s on 16 vCPUs (AMD EPYC).", "r²SCAN+rVV10 force constants in VASP, 2 runs (111 to 112 atoms): 782 to 1,341 s each on 16 vCPUs (AMD EPYC, Intel Xeon).", "r²SCAN+rVV10 elastic constants in VASP, 5 runs (111 to 112 atoms): 1,649 to 2,069 s each on 16 vCPUs (AMD EPYC).", "HSE06 levels in VASP, 4 runs (111 to 112 atoms): 130 to 164 s each on 16 vCPUs (AMD EPYC).", "r²SCAN optical spectrum in VASP, 4 runs (111 to 112 atoms): 666 to 824 s each on 16 vCPUs (AMD EPYC).", "r²SCAN response to a field in VASP, with no result, 2 runs: 57 to 137 s each on 16 vCPUs (AMD EPYC, Intel Xeon)."]}